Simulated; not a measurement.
{"subject": "Diffusion of one Ir adatom at an A step (with a square microfacet), with Sb in every second site of its edge, of Ir(111)", "series": ["Ir adatoms at an A step (with a square microfacet) of Ir(111), with a solute in its edge, in which the solute changes"], "substrate": "The cell has Ir₇₈Sb₂ and one adatom, in 10.84 × 11.18 Å at 90°, and is 24.3 Å high. It was cut from the fcc crystal (a = 3.834 Å in r²SCAN+rVV10), with close-packed rows along x, and its lowest 40 atoms are held. The slab is the vicinal (3 2 2) face, whose straight steps have no kinks and lie only four or five rows apart. The added element's arrangement is a chosen model, and wasn't compared with others, such as mixed, clustered or misfitted ones. The clean slab was relaxed in each semilocal method, also from one random shake, which found nothing lower by over 0.02 eV. No other reconstruction was tried, whatever the real face does.", "method": {"r²SCAN+rVV10": "Plane-wave PAW in the DFT code, with a cutoff of 570 eV (the middle of a smooth one), 3 × 3 k-points centred on Γ, Gaussian smearing of 0.15 eV extrapolated to zero, and a dipole correction. Spin is collinear, with a free moment. Each site and saddle is converged to 0.03 eV/Å on DFT's own forces, and each saddle's DFT curvature along its path is negative or nearly zero, unless a doubt says otherwise. Forces had an SCF tolerance of 1e-6 eV an atom, which is looser than the default. Each energy had the default, and the program's search for lower electronic states.", "PBEsol": "Converged in the same way at its own lattice constant (-0.1%), with a cutoff of 420 eV. Its points began at r²SCAN+rVV10's, and it had no search of its own for other sites or paths.", "RPBE": "Converged in the same way at its own lattice constant (+1.4%), with a cutoff of 420 eV. Its points began at r²SCAN+rVV10's, and it had no search of its own for other sites or paths.", "search": "The learned potential PET-MAD-S v1.6.0, corrected to this case's 60 r²SCAN+rVV10 points, proposed the structures. From 22 unlike places it found 10 sites and traced 9 paths between sites, and 4 exchanges with one surface atom, of which DFT followed the lowest if it came within about 0.6 eV of the hops. Every energy here is DFT's, but which sites a saddle joins, and the stability of each point in other directions, rest on that corrected potential.", "left_out": "The energies have no zero-point or thermal part, and no spin–orbit coupling. The cell is neutral, and the surface has no defects but those named."}, "known_errors": ["Against 5 measured barriers along steps, r²SCAN+rVV10's median error is 35% (0.27 eV), and against 10 measured Ehrlich–Schwoebel barriers it is 0.15 eV (120% of their mean size), with 0.68 eV the worst. PBEsol's are 39% and 136%, and RPBE's 30% and 98%. Always guessing the median measured value would err by 18% and 0.05 eV (44%), so both miss our marks. It was noticed afterwards that one measured descent probably counts from a trap at the step's brink. Counted so, r²SCAN+rVV10's median error falls to 0.10 eV (85%), which still misses. Real steps have kinks, at which descent can be easier. On flat faces, mostly of metals, r²SCAN+rVV10's barriers have a median error of 26% against 87 measurements, which misses our mark of 20%.", "Against 26 measured adsorption energies of metal atoms, nearly all on metals, r²SCAN+rVV10's median error is 26% (0.53 eV; always guessing the measured median gives 15%), and it binds too strongly in 21. That misses our mark of 10%.", "A harder search from other starts, begun on another potential, was made for 7 random cases of this sort (1 slower one had not ended, and may do worse). It changed none of 27 barriers by over 0.03 eV, and 1 more had a value in only one of the searches. Rearranged structures are only met by chance, and it met one over 0.1 eV below the usual search's lowest in none of those cases.", "In 4 random cases at steps, one more layer with a finer k-mesh and more vacuum changed barriers by a mean of 0.02 eV (4% of their mean size) and at most 0.05 eV, and adsorption energies by a mean of 0.01 eV (1% or less of their mean size) and at most 0.01 eV. It changed one case's Ehrlich–Schwoebel barriers by more, from +0.09 to -0.06 eV by a hop, and from -0.07 to -0.16 by exchange. Wider terraces weren't tried. "], "meanings": "An adsorption energy is from the clean slab and the free atom, and is negative where the atom binds. The terrace's hop runs along the step, between the first and second rows behind the edge's own. A barrier for descending counts from the lowest site at the brink, or from the terrace's if the brink has none. An Ehrlich–Schwoebel barrier is the descent's saddle less that of the terrace's hop. In an exchange the adatom takes the place of an atom of the edge, and pushes it out to the step's foot. Exchange on the terrace and along the foot isn't covered, though on some (100) faces it is the terrace's easier move.", "doubts": ["Some of these results are doubtful; see the notes after them."], "energies_eV": {"barrier for hopping on the terrace": {"r²SCAN+rVV10": 0.293, "PBEsol": 0.336, "RPBE": 0.302}, "barrier for hopping along the step's foot": {"r²SCAN+rVV10": 0.863, "PBEsol": 0.881, "RPBE": 0.81}, "barrier for descending by a hop": {"r²SCAN+rVV10": 0.911, "PBEsol": 1.014, "RPBE": 0.788}, "Ehrlich–Schwoebel barrier, by a hop": {"r²SCAN+rVV10": 0.596, "PBEsol": 0.602, "RPBE": 0.41}, "barrier for descending by exchange": {"r²SCAN+rVV10": 0.192, "PBEsol": 0.263, "RPBE": 0.166}, "Ehrlich–Schwoebel barrier, by exchange": {"r²SCAN+rVV10": -0.123, "PBEsol": -0.149, "RPBE": -0.212}, "energy at the step's foot, from the terrace": {"RPBE": -1.092}, "adsorption energy at the step's foot": {"r²SCAN+rVV10": -6.593, "PBEsol": -7.345, "RPBE": -5.686}, "adsorption energy in the rearranged structure": {"r²SCAN+rVV10": -8.342}}, "agreement_between_methods": ["The barrier for hopping along the step's foot spans 0.071 eV among these 3 methods, or 8% of their mean size.", "The adsorption energy at the step's foot spans 1.659 eV among these 3 methods, or 25% of their mean size.", "Of descent by a hop and descent by exchange, descent by exchange is lower in r²SCAN+rVV10, PBEsol and RPBE.", "They agree on the sign of each energy that more than one of them gives."], "sites_and_saddles_in_r²SCAN+rVV10": {"terrace site": {"nearest_neighbours_A": "1 Ir at 2.42, 2 Ir at 2.44", "distance_beyond_the_edge's_row_A": -2.93, "height_over_the_edge's_row_A": 1.7, "most_displaced_atom_of_the_slab": "Ir, by 0.32 Å", "adatom's_Bader_charge_e": -0.09, "adatom's_Hirshfeld_moment_muB": 0.97, "cell's_moment_muB": 1.78, "change_in_the_work_function_eV": -0.27, "atoms_around_the_adatom_A": "Ir 0.00 0.00 0.00; Ir 0.00 1.46 -1.94; Ir -1.56 -1.17 -1.46; Ir 1.56 -1.17 -1.46; Ir 0.00 -3.29 -1.07; Ir -2.71 1.29 -1.97; Ir 2.71 1.29 -1.97; Ir 0.00 -0.68 -3.75"}, "saddle on the terrace": {"energy_over_the_terrace_site_eV": 0.293, "nearest_neighbours_A": "2 Ir at 2.41", "distance_beyond_the_edge's_row_A": -3.43, "height_over_the_edge's_row_A": 1.96, "most_displaced_atom_of_the_slab": "Ir, by 0.14 Å", "adatom's_Bader_charge_e": -0.07, "adatom's_Hirshfeld_moment_muB": 1.25, "cell's_moment_muB": 1.81, "change_in_the_work_function_eV": -0.37, "adatom's_rough_share_of_the_motion_along_the_path": 0.93, "atoms_around_the_adatom_A": "Ir 0.00 0.00 0.00; Ir -0.75 0.87 -2.12; Ir 0.71 -1.60 -1.65; Ir 1.99 0.73 -2.06; Ir -2.04 -1.45 -1.63; Ir 0.67 3.07 -2.61; Ir 3.40 -1.51 -1.68; Ir -3.44 0.74 -2.13"}, "site at the brink": {"energy_over_the_terrace_site_eV": -0.022, "nearest_neighbours_A": "2 Ir at 2.46, 1 Ir at 2.53", "distance_beyond_the_edge's_row_A": -1.61, "height_over_the_edge's_row_A": 2.0, "most_displaced_atom_of_the_slab": "Ir, by 0.11 Å", "adatom's_Bader_charge_e": -0.12, "adatom's_Hirshfeld_moment_muB": 0.62, "cell's_moment_muB": 0.95, "change_in_the_work_function_eV": -0.38, "atoms_around_the_adatom_A": "Ir 0.00 0.00 0.00; Ir -1.40 0.29 -2.00; Ir 1.40 0.29 -2.00; Ir 0.00 -1.96 -1.59; Ir 0.00 2.52 -2.53; Sb -2.75 -2.28 -1.38; Sb 2.75 -2.29 -1.38"}, "saddle of the descent by a hop": {"energy_over_the_terrace_site_eV": 0.889, "nearest_neighbours_A": "1 Ir at 2.29, 1 Sb at 2.47", "distance_beyond_the_edge's_row_A": 1.32, "height_over_the_edge's_row_A": 1.48, "most_displaced_atom_of_the_slab": "Sb, by 1.49 Å, with its neighbours 1 Ir at 2.47, 1 Ir at 2.57, 1 Ir at 2.60 Å", "adatom's_Bader_charge_e": -0.3, "adatom's_Hirshfeld_moment_muB": 0.34, "cell's_moment_muB": 0.42, "change_in_the_work_function_eV": -0.09, "adatom's_rough_share_of_the_motion_along_the_path": 0.97, "atoms_around_the_adatom_A": "Ir 0.00 0.00 0.00; Ir -1.17 1.02 -1.69; Sb 2.17 -0.46 -1.07; Ir -1.25 -1.09 -3.43; Ir 0.09 3.25 -2.18; Ir 1.45 -1.12 -3.47; Ir 0.12 1.19 -3.92"}, "saddle of the descent by exchange": {"energy_over_the_terrace_site_eV": 0.17, "nearest_neighbours_A": "1 Ir at 2.42, 1 Ir at 2.44, 1 Ir at 2.50", "distance_beyond_the_edge's_row_A": -1.38, "height_over_the_edge's_row_A": 1.86, "most_displaced_atom_of_the_slab": "Sb, by 0.71 Å", "adatom's_Bader_charge_e": -0.13, "adatom's_Hirshfeld_moment_muB": 0.87, "cell's_moment_muB": 1.42, "change_in_the_work_function_eV": -0.34, "adatom's_rough_share_of_the_motion_along_the_path": 0.22, "atoms_around_the_adatom_A": "Ir 0.00 0.00 0.00; Ir 1.40 0.55 -1.90; Ir -0.53 -1.87 -1.48; Ir -1.47 0.54 -1.95; Sb 2.74 -1.95 -1.32; Ir -0.06 2.76 -2.43; Sb -2.99 -2.57 -1.04"}, "site at the step's foot": {"nearest_neighbours_A": "1 Ir at 2.52, 1 Ir at 2.55, 1 Ir at 2.58, 1 Sb at 2.64, 1 Ir at 2.70", "distance_beyond_the_edge's_row_A": 2.26, "height_over_the_edge's_row_A": -0.07, "most_displaced_atom_of_the_slab": "Sb, by 0.35 Å", "adatom's_Bader_charge_e": -0.19, "adatom's_Hirshfeld_moment_muB": 0.0, "change_in_the_work_function_eV": -0.11, "atoms_around_the_adatom_A": "Ir 0.00 0.00 0.00; Ir 1.30 0.10 -2.15; Ir -1.46 0.12 -2.09; Ir -1.39 2.14 -0.38; Sb 1.40 2.23 0.14; Ir -0.09 -2.14 -1.64; Ir -0.06 2.43 -2.64; Ir 2.66 -2.18 -1.73; Ir -2.79 -2.18 -1.73"}, "saddle along the step's foot": {"energy_over_the_terrace_site_eV": -0.46, "nearest_neighbours_A": "1 Ir at 2.42, 1 Ir at 2.56, 1 Ir at 2.65", "distance_beyond_the_edge's_row_A": 2.8, "height_over_the_edge's_row_A": -0.13, "most_displaced_atom_of_the_slab": "Ir, by 0.19 Å", "adatom's_Bader_charge_e": -0.07, "adatom's_Hirshfeld_moment_muB": 0.58, "cell's_moment_muB": 0.97, "change_in_the_work_function_eV": -0.13, "adatom's_rough_share_of_the_motion_along_the_path": 0.92, "atoms_around_the_adatom_A": "Ir 0.00 0.00 0.00; Ir -0.45 0.70 -2.27; Ir 0.95 -1.64 -1.72; Ir -0.40 2.59 -0.42; Ir -1.74 -1.60 -1.70; Ir 2.30 0.66 -2.14; Sb 2.32 2.57 -0.11; Ir -3.16 0.66 -2.18; Sb -3.11 2.54 -0.14; Ir 0.95 2.98 -2.68; Ir -0.42 -3.96 -1.30"}, "rearranged structure": {"energy_over_the_terrace_site_eV": -3.072, "nearest_neighbours_A": "1 Ir at 2.61, 2 Ir at 2.63, 2 Ir at 2.64, 1 Ir at 2.69, 1 Ir at 2.72, 1 Sb at 2.74", "distance_beyond_the_edge's_row_A": -0.01, "height_over_the_edge's_row_A": -0.01, "most_displaced_atom_of_the_slab": "Sb, by 2.48 Å, with its neighbours 2 Ir at 2.72, 2 Ir at 2.74, 1 Ir at 2.85 Å", "adatom's_Bader_charge_e": -0.17, "adatom's_Hirshfeld_moment_muB": 0.0, "change_in_the_work_function_eV": 0.0, "atoms_around_the_adatom_A": "Ir 0.00 0.00 0.00; Ir 1.35 0.17 -2.23; Ir 2.63 -0.02 0.01; Ir -1.38 2.20 -0.42; Ir 1.35 2.23 -0.42; Ir -1.39 0.18 -2.24; Ir -2.68 -0.02 0.03; Ir 0.02 -2.11 -1.72; Sb -1.34 -2.31 0.63; Ir -0.02 2.52 -2.71; Ir 2.70 -2.13 -1.68; Ir -2.77 -2.12 -1.70"}}, "clean_surface": {"work_function_eV": {"r²SCAN+rVV10": 5.17, "PBEsol": 5.13, "RPBE": 4.89}}, "free_atom": {"moment_muB": {"r²SCAN+rVV10": 3.0, "PBEsol": 3.0, "RPBE": 3.0}}, "notes_on_the_results": {"doubts": ["The search met a structure in which the atom has gone beneath the surface, or displaced or reacted with its atoms, and which is 1.75 eV lower in r²SCAN+rVV10. So any barriers are those of a metastable adatom. In r²SCAN+rVV10 that structure is the exchange's end.", "In r²SCAN+rVV10 a path between sites leads down into a rearranged structure, on the corrected potential. It wasn't counted as a hop, so the atom may well sink or react before it hops, and no rates are given."]}, "run_times": ["r²SCAN+rVV10 relaxation of a bulk metal in the DFT code (1 atoms): 12 s on 8 vCPUs (AMD EPYC).", "r²SCAN+rVV10 relaxation of a clean slab (80 atoms): 1,247 s on 16 vCPUs (AMD EPYC).", "search for sites and paths on the learned potential PET-MAD-S v1.6.0 (81 atoms): 1,152 s on 8 vCPUs (AMD EPYC).", "r²SCAN+rVV10 single points that steer the search in the DFT code, 13 runs (81 atoms): 217 to 1,305 s each on 16 vCPUs (AMD EPYC, Intel Xeon).", "search for sites and paths on the learned potential PET-MAD-S v1.6.0, corrected to the DFT points so far, 5 runs (81 atoms): 421 to 1,884 s each on 8 vCPUs (AMD EPYC, Intel Xeon).", "r²SCAN+rVV10 points that settle a minimum, and its search for lower states, in the DFT code, 5 runs (81 atoms): 1,277 to 2,023 s each on 16 vCPUs (Intel Xeon).", "r²SCAN+rVV10 points that settle a saddle, and its search for lower states, in the DFT code, 6 runs (81 atoms): 1,074 to 3,465 s each on 16 vCPUs (AMD EPYC, Intel Xeon).", "r²SCAN+rVV10 single point of a clean slab, with the search for lower states, in the DFT code (80 atoms): 1,370 s on 16 vCPUs (AMD EPYC).", "r²SCAN+rVV10 states of a free atom in the DFT code (1 atoms): 242 s on 8 vCPUs (AMD EPYC).", "r²SCAN+rVV10 single points for the adatom's vibrations in the DFT code, 6 runs (81 atoms): 456 to 2,759 s each on 16 vCPUs (AMD EPYC, AMD EPYC 9755, Intel Xeon).", "PBEsol relaxation of a bulk metal in the DFT code (1 atoms): 8 s on 8 vCPUs (AMD EPYC).", "PBEsol relaxation of a clean slab, 2 runs (80 atoms): 63 to 596 s each on 16 vCPUs (AMD EPYC, Intel Xeon).", "PBEsol single point of a clean slab, with the search for lower states, in the DFT code (80 atoms): 574 s on 16 vCPUs (AMD EPYC).", "PBEsol states of a free atom in the DFT code (1 atoms): 30 s on 8 vCPUs (AMD EPYC).", "PBEsol points that settle a minimum, and its search for lower states, in the DFT code, 3 runs (81 atoms): 484 to 859 s each on 16 vCPUs (AMD EPYC, Intel Xeon).", "PBEsol points that settle a saddle, and its search for lower states, in the DFT code, 5 runs (81 atoms): 632 to 1,430 s each on 16 vCPUs (AMD EPYC, Intel Xeon).", "RPBE relaxation of a bulk metal in the DFT code (1 atoms): 9 s on 8 vCPUs (AMD EPYC).", "RPBE relaxation of a clean slab, 2 runs (80 atoms): 92 to 375 s each on 16 vCPUs (AMD EPYC, Intel Xeon).", "RPBE single point of a clean slab, with the search for lower states, in the DFT code (80 atoms): 722 s on 16 vCPUs (AMD EPYC 9755).", "RPBE states of a free atom in the DFT code (1 atoms): 49 s on 8 vCPUs (AMD EPYC).", "RPBE points that settle a minimum, and its search for lower states, in the DFT code, 3 runs (81 atoms): 666 to 1,427 s each on 16 vCPUs (AMD EPYC, Intel Xeon).", "RPBE points that settle a saddle, and its search for lower states, in the DFT code, 5 runs (81 atoms): 558 to 1,740 s each on 16 vCPUs (AMD EPYC, AMD EPYC 9755, Intel Xeon, Intel Xeon 6975P-C)."]}